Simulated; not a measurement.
{"formula": "Na4Mn3CrS8", "space_group": "C2/m", "property": "band gap", "method": {"name": "HSE06, without phonons or spin–orbit coupling", "program": "dft", "known_error": "In our tests on 44 magnetic insulators of 3d metals, HSE06 missed the measured gap, mostly an edge of absorption, by 0.7 eV on average, and was usually too wide."}, "notes": ["Whether the gap is direct is left open, since the calculated cell is nearly 4 copies of a smaller one, whose bands it folds together.", "HSE06 can open a false gap in a magnetic chalcogenide, pnictide or intermetallic compound of V, Cr, Fe, Co or Ni that is really a metal, or make a real gap far too wide: in one of our tests three times the measured one.", "The remaining notes are on the crystal's structure and ground state.", "Without a U, r²SCAN can turn an insulating sulfide or selenide with moments into a metal, as r²SCAN did GaV₄S₈ in our tests, though most such metals had no gap in HSE06 either.", "r²SCAN can give a metal moments that are too large, or that the real one lacks, and can choose the wrong order."], "caution": "The crystal's structure or ground state is in some doubt; see the notes after the results.", "structure": {"cell": {"a": 12.255, "b": 7.315, "c": 7.719, "beta": 122.68}, "sites": [["Na", "2a", 0, 0, 0], ["Na", "2b", 0, 0.5, 0], ["Na", "4e", 0.25, 0.25, 0], ["Mn", "2c", 0, 0, 0.5], ["Mn", "4f", 0.25, 0.25, 0.5], ["Cr", "2d", 0, 0.5, 0.5], ["S", "4i", 0.2275, 0, 0.7081], ["S", "4i", 0.2656, 0, 0.296], ["S", "8j", 0.0191, 0.2574, 0.2989]], "relaxed_in": "r²SCAN", "starting_structure": "a calculated one from the Alexandria database"}, "values": {"band_gap_eV": 0.09, "gap_type": null, "least_direct_gap_eV": null}, "ground_state": {"method": "r²SCAN", "program": "dft", "energy_above_hull_meV_per_atom": 22, "band_gap_eV": 0.0, "magnetic_order": "ferrimagnetic", "kind_of_order_is_decided_in_this_method": false}, "notes_on_the_results": {"notes": ["The remaining notes are on the crystal's structure and ground state.", "The crystal's relaxation began in space group R-3m with 16 atoms in the primitive cell, and didn't keep that symmetry.", "The magnetic order is undecided, since the lowest states are too close to rank with confidence.", "Against the structure on which the magnetic orders were first compared, the lowest one's relaxation strains the crystal by up to 2.0% and shifts atoms by up to 0.11 Å."]}, "run_times": {"this_property": ["HSE06 single point with band energies, 2 runs (16 atoms, 60 k-points, spin-polarised): 56 s (bands at 6 k-points) and 2.1 min (bands at 5 k-points) on 16 vCPUs.", "HSE06 single point with band energies (16 atoms, 60 k-points, bands at 6 k-points, spin-polarised): 94 s on 32 vCPUs (Intel Xeon).", "PBEsol+U single point, 6 runs (16 atoms, 2×2×2 k-mesh, spin-polarised): 10 to 23 s each on 4 vCPUs (Intel Xeon), summing to 94 s.", "PBEsol+U search for the lowest filling of the orbitals (16 atoms, 2×2×2 k-mesh, spin-polarised, light settings): 42 s on 4 vCPUs (Intel Xeon).", "Together these used 1.8 vCPU-hours."]}}